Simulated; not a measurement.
{"formula": "YZr7", "space_group": "Fm-3m", "property": "relaxed structure and formation energy", "method": {"name": "r²SCAN", "program": "dft", "known_error": "On alloys and other crystals with few anions or none in our tests, it missed measured formation enthalpies by 0.05 eV per atom and volumes by 1.5% on average. Its competing phases and elements may have used any of our builds. Put on one zero, their energies agreed within 0.13 meV per atom in nine of ten, but about one magnetic run in fifty ended in another state."}, "notes": ["A learned potential took the relaxation's first steps, and DFT finished it. No distortion of lower symmetry was looked for, except any that an order of spins or orbitals brings, so the crystal may be unstable against one.", "The hull is built from a list of measured and predicted phases of these elements, in the same method. Most of those were relaxed by a learned potential and then loosely by DFT, which in a few left the potential's cell as it was.", "In our tests the cohesive energies of 22 transition metals missed by 0.4 eV per atom on average, and a compound carries its elements' errors in proportion.", "The states at the Fermi level are averaged over about 0.1 eV.", "A label such as Zr1 counts that element's sites, in the structure's order.", "The formation energy is relative to hcp Y (ferromagnetic in r²SCAN, unlike the real metal; the moments lower that metal by about 40 meV per Y atom) and ω-Zr (lower in r²SCAN than its usual form).", "Our list of phases has no other structure of this formula, so none was compared."], "structure": {"cell": {"a": 9.176}, "sites": [["Y", "4a", 0, 0, 0], ["Zr", "4b", 0.5, 0.5, 0.5], ["Zr", "24d", 0, 0.25, 0.25]], "relaxed_in": "r²SCAN", "before_relaxation": {"source": "a calculated one from the Alexandria database", "space_group": "Fm-3m", "cell": {"a": 9.159}, "sites": [["Y", "4a", 0, 0, 0], ["Zr", "4b", 0.5, 0.5, 0.5], ["Zr", "24d", 0, 0.25, 0.25]]}}, "values": {"formation_energy_eV_per_atom": 0.125, "energy_above_hull_meV_per_atom": 125, "cohesive_energy_eV_per_atom": 5.37, "band_gap_eV": 0.0, "states_at_fermi_level_per_eV_per_atom": 1.49, "unenhanced_sommerfeld_coefficient_mJ_per_K2_per_mol_of_atoms": 3.52, "density_g_per_cm3": 6.25, "volume_Å3_per_atom": 24.14, "magnetic_order": "none", "dimensions_of_bonding": 3, "is_polar": false, "nearest_neighbours_Å": {"Y–Zr": 3.24, "Zr–Zr": 3.24}, "neighbours": {"Y": "12 Zr at 3.24 Å [cuboctahedron]", "Zr1": "12 Zr at 3.24 Å [cuboctahedron]", "Zr2": "2 Y at 3.24 Å and 10 Zr at 3.24 Å [cuboctahedron]"}, "lowest_mixture_of_other_formulas": [{"formula": "Zr", "share_of_atoms": 0.875}, {"formula": "Y", "share_of_atoms": 0.125}], "energy_above_that_mixture_meV_per_atom": 125}, "notes_on_the_results": {"notes": ["No lower state came from starting with parallel or opposed spins."]}, "run_times": {"relaxation_and_ground_state": ["The learned potential PET-MAD, first guess at the structure, which DFT may not use (8 atoms): 10 s on 4 vCPUs (AMD EPYC).", "r²SCAN single point, 17 runs: from 7 s (8 atoms, 6×6×6 k-mesh, light settings) to 47 s (16 atoms, 108 k-points, spin-polarised, light settings) on 4 vCPUs, summing to 3.8 min.", "r²SCAN relaxation (8 atoms, 6×6×6 k-mesh, 4 steps): 12 s on 4 vCPUs (AMD EPYC).", "r²SCAN single point with band energies (8 atoms, 6×6×6 k-mesh, bands at 51 k-points): 13 s on 4 vCPUs (AMD EPYC).", "Together these used 17 vCPU-minutes."]}}